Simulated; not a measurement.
{"material": "amorphous Co₅₅B₃₀P₉Sc₆", "nominal_atomic_percent": {"B": 30.0, "Co": 55.0, "P": 9.0, "Sc": 6.0}, "how_its_cells_were_made": "The learned potential PET-OMat-S 1.0 cooled 4 melts of about 100 atoms (starting temperature 2500 to 2600 K) at 68 to 71 K/ps, with its pressure corrected to DFT's, to 45% of their starting temperature, and then to 300 K in a few ps. VASP, in r²SCAN at one k-point, with collinear spin from a ferromagnetic start, then relaxed each glass's atoms and volume at 0 K. So fast a quench leaves more disorder than a real glass has, and the composition may really crystallise or unmix.", "cell": "Number 4 of 4. One cell's values scatter about the glass's.", "atoms_in_the_cell": {"B": 30, "Co": 55, "P": 9, "Sc": 6}, "structure": {"method": "A learned potential's quench, relaxed in r²SCAN by VASP.", "cubic_cell_side_angstrom": 9.923, "positions_angstrom": {"B": [[4.1, 7.45, 9.43], [9.44, 8.34, 4.94], [0.52, 9.92, 4.56], [5.37, 1.62, 1.29], [2.83, 1.43, 2.74], [5.19, 9.46, 6.8], [5.53, 6.26, 6.61], [2.65, 4.82, 4.89], [3.15, 7.76, 3.74], [1.29, 1.39, 3.67], [1.68, 7.44, 2.84], [6.5, 6.65, 3.69], [9.04, 6.69, 2.23], [7.64, 1.63, 9.67], [9.64, 6.47, 8.96], [5.57, 3.35, 8.1], [6.19, 3.79, 3.26], [6.97, 1.57, 5.34], [4.12, 1.57, 4.04], [0.01, 0.19, 9.36], [0.86, 1.75, 0.06], [2.7, 5.3, 6.52], [5.46, 8.54, 1.75], [8.18, 8.03, 6.19], [4.35, 4.4, 4.17], [2.36, 7.36, 9.53], [8.23, 9.73, 2.43], [8.01, 5.61, 8.63], [7.32, 1.76, 7.84], [6.37, 9.44, 3.16]], "Co": [[4.81, 3.78, 0.32], [6.94, 2.96, 1.36], [7.06, 3.53, 6.62], [0.9, 6.9, 1.06], [9.05, 8.79, 0.67], [6.73, 1.45, 3.21], [4.75, 9.32, 0.06], [6.33, 5.12, 4.84], [2.59, 3.08, 3.93], [3.25, 5.69, 0.37], [4.68, 4.37, 6.52], [3.48, 7.7, 1.65], [9.06, 1.28, 0.99], [2.71, 0.34, 4.49], [0.81, 8.3, 8.79], [5.37, 0.23, 4.9], [5.64, 6.91, 0.57], [9.21, 4.43, 7.63], [1.13, 4.24, 6.02], [5.19, 5.5, 2.55], [9.77, 9.35, 6.59], [5.39, 2.78, 4.85], [5.88, 5.36, 8.45], [6.78, 0.21, 1.13], [5.74, 1.73, 9.32], [7.89, 9.59, 4.59], [3.73, 6.43, 7.67], [7.87, 3.25, 4.3], [7.31, 7.85, 2.35], [8.41, 7.9, 8.2], [1.74, 0.93, 8.39], [3.17, 8.74, 8.2], [4.1, 6.22, 5.03], [8.19, 6.61, 0.44], [9.32, 1.18, 3.38], [3.76, 8.39, 5.8], [5.67, 7.89, 7.98], [4.49, 0.26, 2.47], [7.24, 9.83, 6.89], [3.42, 1.55, 0.65], [5.06, 7.97, 3.55], [6.23, 7.82, 5.57], [7.68, 5.19, 2.54], [4.58, 2.88, 2.56], [7.55, 6.13, 6.77], [2.27, 3.3, 9.58], [5.51, 1.58, 6.96], [7.45, 3.51, 8.93], [9.69, 8.38, 3.01], [2.83, 5.71, 2.97], [1.49, 8.21, 4.69], [1.51, 5.59, 8.56], [9.21, 1.77, 8.46], [8.37, 6.73, 4.44], [1.16, 2.43, 1.92]], "P": [[8.79, 4.77, 5.53], [2.78, 3.9, 1.72], [3.69, 4.39, 8.44], [0.96, 3.11, 7.91], [6.74, 4.99, 0.55], [6.97, 8.49, 9.67], [8.93, 3.07, 2.43], [1.98, 9.57, 6.51], [3.98, 0.82, 8.43]], "Sc": [[1.69, 9.57, 1.36], [0.53, 6.75, 6.53], [3.02, 2.31, 6.36], [9.68, 4.28, 0.3], [9.46, 1.97, 5.9], [0.5, 4.98, 3.49]]}}, "density": {"method": "The volume that VASP's r²SCAN gave after the learned potential's quench.", "known_error": "Against 31 measured amorphous metals it was 3% high on average, and its root-mean-square error in a change was 9%.", "g_per_cm3": 6.99}}